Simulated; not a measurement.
{"formula": "Ag2NiInF7", "space_group": "Imma", "property": "effective masses", "method": {"name": "r²SCAN+U without spin–orbit coupling or phonons, as the bare bands' conductivity masses, averaged over each edge's carriers at 300 K", "program": "The DFT code and BoltzTraP2 26.3.1"}, "notes": ["A carrier's mass is the harmonic mean over directions.", "The distance to the next band is the least at one k-point, among the states within 0.1 eV of the edge.", "Spin–orbit coupling on its heavy atoms can change the masses markedly.", "The moments are held in their order, which a real crystal may have lost at 300 K. Another order, even of nearly the same energy, can halve or double a heavy mass.", "These masses can depend strongly on the U, and with the same U two codes differed by a quarter in one of our tests. Real carriers in such a crystal may hop as small polarons, which are left out.", "Coordinates of k are in the reciprocal axes of the conventional cell.", "The remaining notes are on the crystal's structure and ground state.", "In our tests on five chlorides and bromides, the gap in r²SCAN with a U was up to 1.5 eV too narrow. We have tested no fluoride, whose gap may be several eV too narrow.", "r²SCAN+U can choose the wrong magnetic order, or give one to a crystal that really has none."], "caution": "Some of these results are doubtful; see the notes after them.", "values": {"electron_mass_mₑ": 0.51, "electron_masses_by_direction_mₑ": {"along a": 0.49, "along b": 0.51, "along c": 0.53}, "electron_density_of_states_mass_mₑ": 0.5, "effective_density_of_conduction_states_at_300_K_per_cm3": 8.9e+18, "conduction_bottom_at": "Γ", "distance_to_the_next_conduction_band_of_its_spin_eV": 2.43, "hole_mass_mₑ": 32, "hole_masses_by_direction_mₑ": {"along b": 22, "along c": 40, "along a": 42}, "hole_density_of_states_mass_mₑ": 26, "effective_density_of_valence_states_at_300_K_per_cm3": 3.3e+21, "valence_top_at": "near k = (0.5, 0, 0.08)", "distance_to_the_next_valence_band_of_its_spin_eV": 0.0}, "structure": {"cell": {"a": 7.505, "b": 10.6, "c": 7.796}, "sites": [["Ag", "4a", 0, 0, 0], ["Ag", "4c", 0.25, 0.25, 0.25], ["Ni", "4d", 0.25, 0.25, 0.75], ["In", "4b", 0, 0, 0.5], ["F", "4e", 0, 0.25, 0.8262], ["F", "8h", 0, 0.1007, 0.2687], ["F", "16j", 0.2072, 0.1189, 0.5683]], "relaxed_in": "r²SCAN+U (U = 2.4 eV on Ni)", "starting_structure": "a calculated one from the Materials Project"}, "ground_state": {"method": "r²SCAN+U", "program": "dft", "energy_above_hull_meV_per_atom": 12, "magnetic_order": "antiferromagnetic"}, "notes_on_the_results": {"notes": ["HSE06 puts the valence top at Γ, so the holes' masses may differ from these.", "The gap of these bands, 1.76 eV, is well under HSE06's, 3.29, but HSE06 can overstate the gaps of such compounds, so either may be the nearer."], "on_the_method": {"known_error": "We have no test on magnets or on bands as narrow as its holes', whose masses depend strongly on the functional and the U, and whose real carriers often hop as small polarons."}}, "run_times": {"this_property": ["r²SCAN+U single point with band energies, 6 runs (22 atoms, 5×5×5 k-mesh, spin-polarised): from 21 s (bands at 1 k-point) to 74 s (bands at 320 k-points) on 16 vCPUs (AMD EPYC), summing to 4.8 min.", "BoltzTraP2, band interpolation and Boltzmann transport (22 atoms, 12 bands, 448 irreducible k-points): 7 s on 4 vCPUs (AMD EPYC).", "Together these used 78 vCPU-minutes."]}}